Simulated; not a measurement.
{"formula": "Bi3IrO7", "space_group": "Cmcm", "property": "phonon spectrum", "method": {"name": "harmonic phonons by finite displacements in r²SCAN", "program": "Our DFT code for the forces and phonopy 4.13 for the interpolation, with our own scripts for the force constants and sums", "known_error": "In our tests of r²SCAN, 11 of 136 crystals with a measured structure had an imaginary mode, and in 7 crystals whose lowest mode was at 20i to 73i cm⁻¹, VASP's lay within 9 cm⁻¹ of it."}, "notes": ["The force constants are from frozen waves at 6 distinct wavevectors, on a superlattice that is at least 13 Å across.", "The electrons are smeared by 0.15 eV, which weakens any anomaly that comes from the Fermi surface.", "The zone's boundary is listed only where a wave doubles the cell.", "The k-points can move a metal's low modes far: in our tests a denser mesh raised one by half in one metal, and made a large imaginary one real in another.", "The spectrum is that of this magnetic state, and weak moments that the real metal lacks could hide an instability.", "The dispersion's lines are in the reciprocal axes of the conventional cell, and run from Γ up to the wave that doubles the primitive cell. A point with * is interpolated, which is least sure for the lowest branches, and can make a real mode imaginary.", "A negative frequency is an imaginary one.", "Wavevectors q are in the reciprocal axes of the conventional cell. After ≡ comes the shortest equivalent one.", "The vibrations are calculated without spin–orbit coupling, which can shift them with such heavy atoms.", "The remaining notes are on the crystal's structure and ground state.", "Without a U, r²SCAN can turn an insulating oxide or halide with moments into a metal.", "r²SCAN can give a metal moments that are too large, or that the real one lacks, and can choose the wrong order."], "caution": "Some of these results are doubtful; see the notes after them.", "structure": {"cell": {"a": 7.701, "b": 10.678, "c": 7.5}, "sites": [["Bi", "4a", 0, 0, 0], ["Bi", "8g", 0.2352, 0.2634, 0.25], ["Ir", "4b", 0, 0.5, 0], ["O", "4c", 0, 0.137, 0.25], ["O", "4c", 0, 0.4407, 0.25], ["O", "4c", 0, 0.8629, 0.25], ["O", "16h", 0.1918, 0.3781, 0.5308]], "relaxed_in": "r²SCAN", "starting_structure": "a calculated one from the Alexandria database"}, "values": {"has_imaginary_modes": true, "most_imaginary_frequency_cm-1": -141, "most_imaginary_at": "q = (1, 0, 0) ≡ (0, 1, 0)", "highest_frequency_cm-1": 677, "optical_frequencies_at_gamma_cm-1": [-96, -54, -34, -24, 38, 63, 63, 85, 86, 87, 90, 97, 107, 114, 115, 125, 128, 136, 136, 145, 151, 152, 153, 161, 181, 187, 245, 250, 253, 259, 279, 280, 284, 290, 298, 304, 311, 322, 329, 333, 334, 349, 354, 360, 364, 367, 393, 408, 418, 423, 432, 437, 460, 506, 510, 514, 522, 523, 554, 599, 600, 618, 677], "frequencies_at_zone_boundary_cm-1": {"q = (1, 0, 0) ≡ (0, 1, 0)": [-141, -52, -17, 20, 27, 57, 61, 62, 66, 67, 76, 86, 89, 90, 98, 102, 107, 123, 127, 132, 135, 142, 144, 154, 155, 157, 168, 193, 208, 214, 239, 244, 257, 259, 260, 262, 267, 286, 298, 300, 306, 314, 328, 344, 347, 363, 381, 384, 387, 394, 396, 414, 434, 444, 446, 448, 509, 522, 523, 531, 535, 562, 569, 582, 622, 665], "q = (1/2, 1/2, 0)": [-123, -71, -69, -32, 44, 50, 54, 57, 61, 73, 73, 76, 89, 98, 103, 108, 112, 115, 121, 126, 127, 136, 139, 143, 150, 156, 164, 181, 189, 212, 225, 230, 254, 256, 262, 265, 270, 276, 303, 314, 324, 328, 335, 339, 353, 362, 381, 381, 393, 396, 401, 410, 415, 416, 437, 472, 511, 511, 518, 520, 524, 537, 578, 592, 620, 666], "q = (1/2, 1/2, 1/2)": [-73, -73, 29, 29, 66, 66, 71, 71, 78, 78, 86, 86, 98, 98, 104, 104, 122, 122, 124, 124, 135, 135, 145, 145, 154, 154, 161, 161, 192, 192, 236, 236, 255, 255, 269, 269, 285, 285, 304, 304, 317, 317, 347, 347, 356, 356, 391, 391, 395, 395, 397, 397, 401, 401, 446, 446, 509, 509, 530, 530, 552, 552, 564, 564, 651, 651], "q = (1, 0, 1/2) ≡ (0, 1, 1/2)": [-45, -45, 56, 56, 62, 62, 74, 74, 83, 83, 84, 84, 96, 96, 101, 101, 120, 120, 134, 134, 145, 145, 152, 152, 168, 168, 169, 169, 212, 212, 229, 229, 250, 250, 266, 266, 268, 268, 300, 300, 313, 313, 348, 348, 364, 364, 378, 378, 389, 389, 403, 403, 430, 430, 436, 436, 527, 527, 541, 541, 549, 549, 561, 561, 650, 650], "q = (0, 0, 1/2)": [-44, -44, 48, 48, 52, 52, 78, 78, 94, 94, 94, 94, 103, 103, 106, 106, 113, 113, 123, 123, 131, 131, 139, 139, 154, 154, 166, 166, 226, 226, 262, 262, 266, 266, 292, 292, 294, 294, 304, 304, 313, 313, 331, 331, 340, 340, 374, 374, 394, 394, 399, 399, 430, 430, 432, 432, 502, 502, 518, 518, 570, 570, 579, 579, 652, 652]}, "dispersion_cm-1": {"(ζ, 0, 0)": {"ζ = 0": [-96, -54, -34, -24, 0, 0, 0, 38, 63, 63, 85, 86, 87, 90, 97, 107, 114, 115, 125, 128, 136, 136, 145, 151, 152, 153, 161, 181, 187, 245, 250, 253, 259, 279, 280, 284, 290, 298, 304, 311, 322, 329, 333, 334, 349, 354, 360, 364, 367, 393, 408, 418, 423, 432, 437, 460, 506, 510, 514, 522, 523, 554, 599, 600, 618, 677], "ζ = 1/2*": [-114, -75, -62, -40, -40, 27, 50, 56, 65, 71, 77, 77, 85, 91, 100, 102, 112, 119, 121, 124, 137, 137, 142, 149, 155, 158, 163, 182, 197, 214, 235, 237, 239, 257, 268, 269, 270, 273, 295, 311, 318, 334, 338, 343, 354, 360, 377, 381, 387, 389, 397, 416, 418, 424, 440, 471, 503, 504, 512, 517, 529, 540, 584, 589, 620, 666], "ζ = 1": [-141, -52, -17, 20, 27, 57, 61, 62, 66, 67, 76, 86, 89, 90, 98, 102, 107, 123, 127, 132, 135, 142, 144, 154, 155, 157, 168, 193, 208, 214, 239, 244, 257, 259, 260, 262, 267, 286, 298, 300, 306, 314, 328, 344, 347, 363, 381, 384, 387, 394, 396, 414, 434, 444, 446, 448, 509, 522, 523, 531, 535, 562, 569, 582, 622, 665]}, "(0, ζ, 0)": {"ζ = 0": [-96, -54, -34, -24, 0, 0, 0, 38, 63, 63, 85, 86, 87, 90, 97, 107, 114, 115, 125, 128, 136, 136, 145, 151, 152, 153, 161, 181, 187, 245, 250, 253, 259, 279, 280, 284, 290, 298, 304, 311, 322, 329, 333, 334, 349, 354, 360, 364, 367, 393, 408, 418, 423, 432, 437, 460, 506, 510, 514, 522, 523, 554, 599, 600, 618, 677], "ζ = 1/2*": [-119, -50, -44, -21, 20, 43, 61, 63, 67, 75, 76, 76, 85, 93, 97, 103, 107, 109, 121, 134, 135, 142, 148, 149, 155, 161, 168, 188, 202, 219, 240, 256, 263, 265, 267, 275, 279, 285, 290, 309, 315, 318, 337, 338, 342, 343, 372, 376, 383, 404, 406, 416, 433, 434, 442, 457, 513, 513, 515, 520, 533, 552, 589, 595, 620, 671], "ζ = 1": [-141, -52, -17, 20, 27, 57, 61, 62, 66, 67, 76, 86, 89, 90, 98, 102, 107, 123, 127, 132, 135, 142, 144, 154, 155, 157, 168, 193, 208, 214, 239, 244, 257, 259, 260, 262, 267, 286, 298, 300, 306, 314, 328, 344, 347, 363, 381, 384, 387, 394, 396, 414, 434, 444, 446, 448, 509, 522, 523, 531, 535, 562, 569, 582, 622, 665]}, "(0, 0, ζ)": {"ζ = 0": [-96, -54, -34, -24, 0, 0, 0, 38, 63, 63, 85, 86, 87, 90, 97, 107, 114, 115, 125, 128, 136, 136, 145, 151, 152, 153, 161, 181, 187, 245, 250, 253, 259, 279, 280, 284, 290, 298, 304, 311, 322, 329, 333, 334, 349, 354, 360, 364, 367, 393, 408, 418, 423, 432, 437, 460, 506, 510, 514, 522, 523, 554, 599, 600, 618, 677], "ζ = 1/4*": [-51, -32, 7, 27, 28, 53, 55, 59, 62, 74, 76, 91, 98, 100, 110, 111, 112, 121, 125, 126, 131, 136, 144, 146, 155, 155, 159, 177, 178, 253, 254, 257, 258, 276, 279, 280, 294, 296, 299, 310, 325, 328, 330, 343, 344, 345, 351, 373, 379, 396, 407, 410, 421, 432, 433, 450, 504, 505, 514, 521, 539, 563, 592, 592, 631, 670], "ζ = 1/2": [-44, -44, 48, 48, 52, 52, 78, 78, 94, 94, 94, 94, 103, 103, 106, 106, 113, 113, 123, 123, 131, 131, 139, 139, 154, 154, 166, 166, 226, 226, 262, 262, 266, 266, 292, 292, 294, 294, 304, 304, 313, 313, 331, 331, 340, 340, 374, 374, 394, 394, 399, 399, 430, 430, 432, 432, 502, 502, 518, 518, 570, 570, 579, 579, 652, 652]}}, "density_of_states": {"bin_width_cm-1": 40, "percent_of_modes": [2, 10, 11, 12, 5, 3, 9, 7, 7, 7, 7, 2, 4, 5, 3, 1, 2], "percent_imaginary": 4.4}, "mean_frequency_cm-1": null, "zero_point_energy_meV_per_atom": null, "vibrational_entropy_J_per_K_mol_atoms": null, "isochoric_heat_capacity_J_per_K_mol_atoms": null}, "ground_state": {"method": "r²SCAN", "program": "our DFT code", "energy_above_hull_meV_per_atom": 32, "magnetic_order": "ferromagnetic", "kind_of_order_is_decided_in_this_method": false}, "notes_on_the_results": {"notes": ["The imaginary modes weren't calculated again with more k-points, although too few can make one where the bands are steep.", "There are imaginary modes at 6 of the 6 wavevectors that were calculated. The lowest calculated mode is 141i cm⁻¹ at the zone-boundary point q = (1, 0, 0) ≡ (0, 1, 0). It has 87% of its kinetic energy on O and 13% on Bi, and moves the atoms mostly along c. O moves furthest. So in r²SCAN the crystal would distort at 0 K, but that functional can invent such a mode in a magnetic metal. In our test it gave a stable ferromagnet (hcp Co) a mode of about 250i cm⁻¹ in two codes, where PBEsol has a real one at 266 cm⁻¹.", "The sums over the modes don't count as values, since they need every mode to be real. With every imaginary mode, which is 4.4% of all, taken as a real one of the same size, the sums over the zone give a mean frequency of 268 cm⁻¹, a zero-point energy of 49.8 meV per atom, and at 298 K an entropy of 27.4 and a heat capacity of 21.0 J/(K·mol of atoms). The lowest gap in the spectrum runs from 472 to 502 cm⁻¹.", "It's calculated as a metal, without LO–TO splitting, so if the real crystal has a gap, the top of each band of modes may be too low.", "The forces are those of its calculated ferromagnetic order at 0 K.", "The remaining notes are on the crystal's structure and ground state.", "The crystal lies 32 meV per atom above another structure of this formula, one built by analogy with a form of Bi₃SbO₇, in space group P-1.", "The magnetic order is undecided, since the lowest states are too close to rank with confidence.", "Spin–orbit coupling takes the ground state's largest spin moment from 0.29 to 0.20 μB."]}, "run_times": {"this_property": ["Our DFT code, r²SCAN single point (22 atoms, 384 k-points, spin-polarised): 4.6 min on 4 vCPUs (Intel Xeon Platinum 8488C).", "Our DFT code, r²SCAN single point, 77 runs (spin-polarised): from 91 s (22 atoms, 384 k-points) to 16 min (44 atoms, 192 k-points) on 16 vCPUs, summing to 8.5 h.", "Our DFT code, r²SCAN single point, 15 runs (spin-polarised): from 8 s (22 atoms, 384 k-points) to 21 s (44 atoms, 192 k-points) on one H100 GPU, summing to 3.9 min.", "phonopy, phonon spectrum and thermal properties from given force constants (22 atoms): 2 s on 4 vCPUs (AMD EPYC).", "phonopy, phonon density of states from given force constants (22 atoms): 2 s on 4 vCPUs (AMD EPYC).", "phonopy, phonon dispersion from given force constants (22 atoms): 1 s on 4 vCPUs (AMD EPYC).", "Together these used 137 vCPU-hours and 3.9 min of an H100."]}}